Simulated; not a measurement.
{"formula": "FeS2", "space_group": "Pnnm", "property": "dielectric response", "method": {"name": "r²SCAN perturbation theory, at 0 K", "program": "dft", "known_error": "In our tests against measurements, in r²SCAN, electronic permittivities over 5, in transition metals' compounds, were typically 16% too high (12 crystals), and static ones under 20 in those compounds were 13% off (10, mostly measured at room temperature)."}, "notes": ["In our tests on crystals that have gaps under 1.5 eV and no Pb or Bi, the electronic permittivity was up to 40% off.", "The indices and the reflectance, at normal incidence, hold well below the gap and above the vibrations, and the polarisability is by Clausius and Mossotti's relation. A single permittivity is a mean over directions, and the single index and the reflectance follow from the mean electronic permittivity. The principal indices are listed lowest first, and the birefringence is their spread.", "Tensors have x along a and y in the plane of a and b, and a Born tensor is that of the atom at its site's listed position, with a row for each direction of the field.", "The listed frequencies are harmonic, at Γ and transverse, with each degenerate set given once. Stability away from Γ wasn't calculated.", "The remaining notes are on the crystal's structure and ground state.", "The gap in r²SCAN is typically 20 to 30% too narrow, by our tests."], "structure": {"cell": {"a": 4.431, "b": 5.4, "c": 3.379}, "sites": [["Fe", "2a", 0, 0, 0], ["S", "4g", 0.201, 0.3778, 0]], "relaxed_in": "r²SCAN", "starting_structure": "a measured one from the Crystallography Open Database"}, "values": {"static_permittivity": 18.7, "electronic_permittivity": 15.3, "ionic_permittivity": 3.39, "refractive_index": 3.91, "principal_refractive_indices": [3.714, 3.933, 4.071], "birefringence": 0.357, "reflectance_below_the_gap": 0.351, "electronic_polarisability_Å3_per_formula_unit": 7.98, "static_permittivity_tensor": [[20.4, 0, 0], [0, 20.0, 0], [0, 0, 15.6]], "electronic_permittivity_tensor": [[16.6, 0, 0], [0, 15.5, 0], [0, 0, 13.8]], "born_charges_e": [{"site": "Fe", "mean": -3.45, "tensor": [[-3.51, -0.51, 0], [-0.64, -4.09, 0], [0, 0, -2.74]]}, {"site": "S", "mean": 1.73, "tensor": [[1.76, -0.35, 0], [-0.4, 2.05, 0], [0, 0, 1.37]]}], "infrared_active_frequencies_cm-1": [257, 292, 331, 373, 383, 406, 408], "permittivity_that_each_adds": [0.0, 0.22, 0.23, 0.02, 1.04, 1.27, 0.62], "other_optical_frequencies_cm-1": [212, 327, 330, 332, 367, 393, 410, 458], "highest_polar_longitudinal_frequency_cm-1": 456}, "measured": ["The measured highest zone-centre phonon that isn't an LO mode is 455 cm⁻¹ (quoted by Gudelli et al., arXiv:1311.1572, 2013).", "A measured frequency includes anharmonicity, which a harmonic one leaves out, and a mode that the measurement doesn't see can lie higher.", "Measured on FeS2 (Pa-3): electronic permittivity 21.32 (infrared reflectivity oscillator fit).", "Measured: highest zone-centre phonon 455 cm⁻¹ (Raman scattering).", "Measured on FeS2 (Pa-3): refractive index 2.6 (at 550 nm).", "Measured on FeS2 (pyrite type, Pa-3): refractive index 2.5 (at 496 nm).", "Measured on FeS2 (Pa-3): static permittivity 26.31 (infrared reflectivity oscillator fit)."], "ground_state": {"method": "r²SCAN", "program": "dft", "energy_above_hull_meV_per_atom": 0, "magnetic_order": "none"}, "notes_on_the_results": {"notes": ["Of the 3.39 that the ions add to the mean permittivity, 1.27 comes from the vibration at 406 cm⁻¹ (kinetic energy 53% Fe and 47% S), 1.04 from that at 383 cm⁻¹ (60% Fe and 40% S) and 0.62 from that at 408 cm⁻¹ (53% Fe and 47% S). The lowest vibration that adds 0.1 or more is at 292 cm⁻¹ (90% Fe), and adds 0.22. The polar vibrations' mean frequency, weighted by what each adds and taken over inverse squares, is 382 cm⁻¹.", "The lowest optical vibration's kinetic energy is 78% Fe and 22% S, and the highest one's 100% S.", "The structure's symmetry forbids piezoelectricity."]}, "run_times": {"this_property": ["r²SCAN DFPT Γ-point phonons, permittivity and Born charges with their ground state (6 atoms, 200 k-points, 800-point k-mesh for the field's response in a reduced basis): 1.8 min on 16 vCPUs (AMD EPYC)."]}}